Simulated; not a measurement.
{"formula": "BaSrSeS", "space_group": "R3m", "property": "dielectric response", "method": {"name": "r²SCAN perturbation theory for the field, and r²SCAN+rVV10 finite displacements for the vibrations, at 0 K", "program": "dft", "known_error": "In our tests against measurements, in r²SCAN, electronic permittivities of main-group and closed-shell compounds were typically 4% too high (65 crystals), and static ones under 20 were 4% off (85, mostly measured at room temperature)."}, "notes": ["The indices and the reflectance, at normal incidence, hold well below the gap and above the vibrations, and the polarisability is by Clausius and Mossotti's relation. A single permittivity is a mean over directions, and the single index and the reflectance follow from the mean electronic permittivity. The principal indices are listed lowest first, and the birefringence is their spread.", "Tensors have x along a and y in the plane of a and b, and a Born tensor is that of the atom at its site's listed position, with a row for each direction of the field.", "The listed frequencies are harmonic, at Γ and transverse, with each degenerate set given once. Stability away from Γ wasn't calculated.", "The static permittivity is for a cell that keeps its shape, so it leaves out any part from a piezoelectric strain.", "The remaining notes are on the crystal's structure and ground state.", "The gap in r²SCAN+rVV10 is typically 20 to 30% too narrow, by our tests."], "structure": {"cell": {"a": 4.46, "c": 21.925}, "sites": [["Ba", "3a", 0, 0, 0], ["Sr", "3a", 0, 0, 0.4946], ["Se", "3a", 0, 0, 0.2424], ["S", "3a", 0, 0, 0.7516]], "relaxed_in": "r²SCAN+rVV10", "starting_structure": "a calculated one from the Alexandria database"}, "values": {"static_permittivity": 11.3, "electronic_permittivity": 4.6, "ionic_permittivity": 6.7, "refractive_index": 2.14, "principal_refractive_indices": [2.144, 2.144, 2.145], "birefringence": 0.002, "reflectance_below_the_gap": 0.132, "electronic_polarisability_Å3_per_formula_unit": 16.4, "static_permittivity_tensor": [[11.3, 0, 0], [0, 11.3, 0], [0, 0, 11.3]], "electronic_permittivity_tensor": [[4.6, 0, 0], [0, 4.6, 0], [0, 0, 4.6]], "born_charges_e": [{"site": "Ba", "mean": 2.55, "tensor": [[2.53, 0, 0], [0, 2.53, 0], [0, 0, 2.6]]}, {"site": "Sr", "mean": 2.37, "tensor": [[2.38, 0, 0], [0, 2.38, 0], [0, 0, 2.35]]}, {"site": "Se", "mean": -2.39, "tensor": [[-2.4, 0, 0], [0, -2.4, 0], [0, 0, -2.39]]}, {"site": "S", "mean": -2.53, "tensor": [[-2.52, 0, 0], [0, -2.52, 0], [0, 0, -2.56]]}], "infrared_active_frequencies_cm-1": [88, 124, 131, 157, 170, 205], "permittivity_that_each_adds": [0.23, 1.84, 1.63, 0.17, 2.39, 0.45], "other_optical_frequencies_cm-1": [], "highest_polar_longitudinal_frequency_cm-1": 253}, "ground_state": {"method": "r²SCAN+rVV10", "program": "dft", "energy_above_hull_meV_per_atom": 29, "magnetic_order": "none"}, "notes_on_the_results": {"notes": ["Of the 6.70 that the ions add to the mean permittivity, 2.39 comes from the vibration at 170 cm⁻¹ (kinetic energy 88% S), 1.84 from that at 124 cm⁻¹ (71% Se and 24% Sr) and 1.63 from that at 131 cm⁻¹ (58% Se and 36% Ba). The lowest vibration that adds 0.1 or more is at 88 cm⁻¹ (52% Ba and 42% Sr), and adds 0.23. The polar vibrations' mean frequency, weighted by what each adds and taken over inverse squares, is 140 cm⁻¹.", "The lowest optical vibration's kinetic energy is 52% Ba and 42% Sr, and the highest one's 86% S and 12% Se."]}, "run_times": {"this_property": ["r²SCAN+rVV10 finite-difference Γ-point phonons with their ground state (4 atoms, 108 k-points): 10 s on 16 vCPUs (AMD EPYC).", "r²SCAN DFPT permittivity and Born charges with their ground state (4 atoms, 108 k-points, further k-points of its own for the field's response): 37 s on 4 vCPUs (Intel Xeon).", "Together these used 5.1 vCPU-minutes."]}}